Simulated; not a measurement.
{"formula": "Ba2SrO3", "space_group": "Immm", "property": "point defect", "of": {"defect": "O vacancy", "site": ["O", "4j", 0.5, 0, 0.154]}, "method": {"name": "HSE06 supercell at one k-point, with the atoms held where r²SCAN left them after a search in PBEsol, and corrected for its size", "program": "VASP 6.6.1, with our DFT code for the band gap and the permittivities, and pydefect 0.10.1 for the correction", "known_error": "Seven anion vacancies' levels were 0.5 eV from measured ones on average."}, "notes": ["The remaining notes are on the crystal's structure and ground state.", "The gap in r²SCAN is typically 20 to 30% too narrow, by our tests."], "caution": "Some of these results are doubtful; see the notes after them.", "structure": {"cell": {"a": 3.813, "b": 5.417, "c": 11.556}, "sites": [["Ba", "4i", 0, 0, 0.3346], ["Sr", "2a", 0, 0, 0], ["O", "2d", 0.5, 0, 0.5], ["O", "4j", 0.5, 0, 0.154]], "relaxed_in": "r²SCAN", "starting_structure": "a calculated one from the Alexandria database"}, "values": {"host_band_gap_eV": 3.54, "stable_charges": [2, 1, 0], "further_charges_may_be_stable": true, "transition_levels": [{"charges": "+2/+1", "above_valence_band_eV": 2.13, "below_conduction_band_eV": 1.42}, {"charges": "+1/0", "above_valence_band_eV": null, "below_conduction_band_eV": null}]}, "ground_state": {"method": "r²SCAN", "program": "our DFT code", "energy_above_hull_meV_per_atom": 21, "magnetic_order": "none"}, "notes_on_the_results": {"notes": ["Charges from +2 to 0 were calculated, in a supercell of 54 atoms whose images lie 11.4 Å apart. There, at one mean-value k-point, away from Γ, VASP relaxed six defect structures with PBEsol, and then, with r²SCAN, the best at each charge that the defect held. A relaxation stops, often at its first step in the second functional, once it is predicted to gain under 4 meV more in the first or 8 meV in the second, and that gain is counted. One that runs out of steps may have up to 50 meV left. The size correction (after Kumagai and Oba) uses a static permittivity of 35 to 44 by axis. Of two sites it is on the one that is lowest at a charge of +2, by 0.09 eV in PBEsol. Its other charges were started only there, and on another site its levels may differ.", "VASP then ran HSE06 on three of the defect's structures and on the perfect cell, with the atoms held. Those are the states that were stable in r²SCAN or might become so, and the hybrid hasn't tested any other charge. The valence-band top is the perfect cell's highest level, moved by r²SCAN's step from its k-point to the true top, and the gap of 3.5 eV is HSE06's by our DFT code.", "As the Fermi level rises through the gap, the defect's charge goes from +2 to +1, then 0. (+2/+1) lies 2.13 eV above the valence-band top and 1.42 eV below the conduction-band bottom. (+1/0) isn't settled: at a charge of 0, a further electron may well be held like the one before it, but this method can't show by how much. It isn't known whether the defect can turn negative.", "Counting from the valence-band top, the study from r²SCAN's energies, in the same gap, has (+2/+1) at 2.21 eV; (+1/0) not settled.", "At a charge of +2, its 2 nearest Sr (at first 2.61 Å away) move about 0.25 Å outwards, and its 4 nearest Ba (at first 2.71 to 2.83 Å away) move about 0.1 Å outwards. At a charge of +1, with one unpaired electron and 75% of the atoms' spin on four Ba and two Sr, its 2 nearest Sr (at first 2.61 Å away) move about 0.15 Å outwards, and its 4 nearest Ba (at first 2.71 to 2.83 Å away) move about 0.1 Å outwards.", "These further numbers aren't settled. By HSE06's own states, at +2, +1 and 0, (+1/0) lies 0.01 eV inside the conduction band.", "HSE06 often makes so wide a gap too narrow, by a few tenths of an eV or, in the widest, by over 2 eV, so levels may lie further from one edge or both than is given, and one just inside the true gap may be missed.", "Another form of this crystal is 2 meV per atom lower, so this one may be unstable to a distortion that this supercell can't hold."]}, "run_times": {"this_property": ["Our DFT code, r²SCAN single point (6 atoms, 72 k-points): 7 s on 4 vCPUs (AMD EPYC).", "Our DFT code, HSE06 single point (6 atoms, 72 k-points): 13 s on 16 vCPUs (AMD EPYC).", "Our DFT code, r²SCAN single point with band energies (6 atoms, 144 k-points, bands at 4 k-points): 7 s on 4 vCPUs (AMD EPYC).", "Our DFT code, r²SCAN DFPT Γ-point phonons, permittivity and Born charges with their ground state (6 atoms, 128 k-points, further k-points of its own for the field's response): 13 s on 16 vCPUs (AMD EPYC).", "pydefect, finite-size charge corrections, 8 runs: 2 s each on 4 vCPUs, summing to 16 s.", "Its runs, timed or not, include those on the perfect crystal, and the semilocal search for the defect's structures."]}}